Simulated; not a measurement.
{"formula": "TaMo2B2", "space_group": "P4/mbm", "property": "plasma frequency and Fermi velocity", "method": {"name": "r²SCAN", "program": "The DFT code and BoltzTraP2 26.3.1", "known_error": "In our tests on 28 metals, its plasma frequencies missed the measured ones by 13% in the median and were mostly too high, most of all in the magnets Fe and FeSn, at 1.7 and 2.6 times the measured."}, "notes": ["BoltzTraP2 interpolated the bands from 420 irreducible k-points. The sums over the Fermi surface are at 300 K, without spin–orbit coupling. The plasma frequency is Drude's, unscreened. All electrons are taken to have one mean free path λ, which isn't calculated. Correlations that make electrons heavier are left out."], "values": {"plasma_frequency_eV": 5.04, "rms_fermi_velocity_1e5_m_per_s": 4.83, "resistivity_times_mean_free_path_1e-16_ohm_m2": 10.4, "lowest_plasma_frequency_eV": 4.55, "highest_plasma_frequency_eV": 5.27, "resistivity_times_mean_free_path_along_best_axis_1e-16_ohm_m2": 10.3, "resistivity_times_mean_free_path_along_worst_axis_1e-16_ohm_m2": 10.7}, "structure": {"cell": {"a": 6.093, "c": 3.172}, "sites": [["Ta", "2a", 0, 0, 0], ["Mo", "4h", 0.1741, 0.6741, 0.5], ["B", "4g", 0.3894, 0.8894, 0]], "relaxed_in": "r²SCAN", "starting_structure": "a calculated one from the Materials Project"}, "ground_state": {"method": "r²SCAN", "program": "dft", "energy_above_hull_meV_per_atom": 97, "magnetic_order": "none"}, "notes_on_the_results": {"notes": ["The plasma frequency is 5.27 eV in the ab plane and 4.55 along c, with a root mean square of 5.04.", "The resistivity times λ is 10.3 × 10⁻¹⁶ Ω m² in the ab plane and 10.7 along c, with a harmonic mean of 10.4."]}, "run_times": {"this_property": ["r²SCAN single point with band energies (10 atoms, 384 k-points, bands at 80 k-points): 20 s on 4 vCPUs (AMD EPYC).", "r²SCAN single point with band energies, 4 runs (10 atoms, 384 k-points): from 6 s (bands at 320 k-points) to 8 s (bands at 420 k-points) on 16 vCPUs (AMD EPYC), summing to 29 s.", "BoltzTraP2, band interpolation and Boltzmann transport, 3 runs (10 atoms): from 6 s (7 bands, 180 irreducible k-points) to 10 s (7 bands, 420 irreducible k-points) on 4 vCPUs (AMD EPYC), summing to 23 s.", "Together these used 11 vCPU-minutes."]}}